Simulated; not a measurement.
{"formula": "CaRhPtAl5", "space_group": "Imm2", "property": "relaxed structure and formation energy", "method": {"name": "r²SCAN", "program": "dft", "known_error": "On alloys and other crystals with few anions or none in our tests, it missed measured formation enthalpies by 0.05 eV per atom and volumes by 1.5% on average. Its competing phases and elements may have used any of our builds. Put on one zero, their energies agreed within 0.13 meV per atom in nine of ten, but about one magnetic run in fifty ended in another state."}, "notes": ["A learned potential took the relaxation's first steps, and DFT finished it. No distortion of lower symmetry was looked for, except any that an order of spins or orbitals brings, so the crystal may be unstable against one.", "The values with spin–orbit coupling rest on a further run, with no atom moved. All the others leave it out.", "The hull is built from a list of measured and predicted phases of these elements, in the same method. Most of those were relaxed by a learned potential and then loosely by DFT, which in a few left the potential's cell as it was.", "In our tests the cohesive energies of 22 transition metals missed by 0.4 eV per atom on average, and a compound carries its elements' errors in proportion.", "The states at the Fermi level are averaged over about 0.1 eV.", "A label such as Al1 counts that element's sites, in the structure's order.", "The formation energy is relative to fcc Ca, fcc Rh, fcc Pt and fcc Al.", "Our list of phases has no other structure of this formula, so none was compared."], "values": {"formation_energy_eV_per_atom": -0.786, "energy_above_hull_meV_per_atom": 89, "cohesive_energy_eV_per_atom": 4.68, "band_gap_eV": 0.0, "states_at_fermi_level_per_eV_per_atom": 0.41, "unenhanced_sommerfeld_coefficient_mJ_per_K2_per_mol_of_atoms": 0.97, "density_g_per_cm3": 5.45, "volume_Å3_per_atom": 18.03, "magnetic_order": "none", "formation_energy_with_spin_orbit_eV_per_atom": -0.783, "band_gap_with_spin_orbit_eV": 0.0, "states_at_fermi_level_with_spin_orbit_per_eV_per_atom": 0.41, "dimensions_of_bonding": 3, "is_polar": true, "nearest_neighbours_Å": {"Rh–Al": 2.37, "Pt–Al": 2.43, "Ca–Pt": 3.2}, "neighbours": {"Ca": "2 Pt at 3.20 Å, 2 Rh at 3.26 Å, 14 Al at 3.37 to 3.72 Å and 2 Ca at 3.94 Å", "Rh": "7 Al (1 at 2.37, 2 at 2.49 and 4 at 2.56 Å) and 2 Ca at 3.26 Å", "Pt": "7 Al (1 at 2.43, 2 at 2.52 and 4 at 2.59 Å) and 2 Ca at 3.20 Å", "Al1": "1 Rh at 2.37 Å, 1 Pt at 2.43 Å (Rh–Al–Pt 180°), 8 Al (4 at 2.85 and 4 at 2.88 Å) and 2 Ca at 3.69 Å", "Al2": "1 Pt at 2.52 Å, 2 Rh at 2.56 Å, 6 Al at 2.78 to 3.05 Å and 2 Ca at 3.38 Å", "Al3": "1 Rh at 2.49 Å, 2 Pt at 2.59 Å, 6 Al (3 at 2.87, 2 at 2.88 and 1 at 3.05 Å) and 2 Ca at 3.37 Å"}, "shortest_distances_of_other_pairs_Å": {"Rh–Rh": 3.94, "Pt–Pt": 3.94}, "lowest_mixture_of_other_formulas": [{"formula": "Ca2Pt3Al9", "space_group": "Cmcm", "share_of_atoms": 0.583, "formation_energy_eV_per_atom": -0.869}, {"formula": "Ca3Rh4Al12", "space_group": "P6_3/mmc", "share_of_atoms": 0.264, "formation_energy_eV_per_atom": -0.768}, {"formula": "RhAl", "space_group": "Pm-3m", "share_of_atoms": 0.12, "formation_energy_eV_per_atom": -1.167, "structure_is_from": "the Materials Project"}, {"formula": "Rh2Al5", "space_group": "P6_3/mmc", "share_of_atoms": 0.032, "formation_energy_eV_per_atom": -0.797, "structure_is_from": "the Materials Project"}], "energy_above_that_mixture_meV_per_atom": 89}, "structure": {"cell": {"a": 3.937, "b": 7.387, "c": 9.918}, "sites": [["Ca", "2a", 0, 0, 0], ["Rh", "2b", 0, 0.5, 0.2379], ["Pt", "2b", 0, 0.5, 0.7542], ["Al", "2b", 0, 0.5, 0.9989], ["Al", "4d", 0, 0.188, 0.6517], ["Al", "4d", 0, 0.194, 0.3438]], "relaxed_in": "r²SCAN", "before_relaxation": {"source": "a calculated one from the Open Quantum Materials Database", "space_group": "Imm2", "cell": {"a": 3.93, "b": 7.465, "c": 9.977}, "sites": [["Ca", "2a", 0, 0, 0], ["Rh", "2b", 0, 0.5, 0.2396], ["Pt", "2b", 0, 0.5, 0.7539], ["Al", "2b", 0, 0.5, 0.9995], ["Al", "4d", 0, 0.1892, 0.6515], ["Al", "4d", 0, 0.1954, 0.3464]]}}, "notes_on_the_results": {"notes": ["No moments survive from a start with parallel spins."]}, "run_times": {"relaxation_and_ground_state": ["The learned potential PET-MAD, first guess at the structure, which DFT may not use (8 atoms): 16 s on 4 vCPUs (AMD EPYC).", "r²SCAN single point, 4 runs (8 atoms): from 9 s (288 k-points, light settings) to 18 s (640 k-points) on 4 vCPUs, summing to 53 s.", "r²SCAN relaxation (8 atoms, 288 k-points, 7 steps): 11 s on 16 vCPUs (AMD EPYC).", "r²SCAN single point with band energies (8 atoms, 320 k-points, bands at 286 k-points): 8 s on 16 vCPUs (AMD EPYC).", "r²SCAN single point with density of states (8 atoms, 135 k-points, 1,080-point k-mesh for the density of states): 22 s on 4 vCPUs (AMD EPYC).", "r²SCAN+SOC single point with density of states (8 atoms, 135 k-points, 1,080-point k-mesh for the density of states): 20 s on 16 vCPUs (AMD EPYC).", "Together these used 16 vCPU-minutes."]}}